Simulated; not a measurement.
{"formula": "MgRuB", "space_group": "Fddd", "property": "plasma frequency and Fermi velocity", "method": {"name": "r²SCAN", "program": "The DFT code and BoltzTraP2 26.3.1", "known_error": "In our tests on 28 metals, its plasma frequencies missed the measured ones by 13% in the median and were mostly too high, most of all in the magnets Fe and FeSn, at 1.7 and 2.6 times the measured."}, "notes": ["BoltzTraP2 interpolated the bands from 621 irreducible k-points. The sums over the Fermi surface are at 300 K, without spin–orbit coupling. The plasma frequency is Drude's, unscreened. All electrons are taken to have one mean free path λ, which isn't calculated. Correlations that make electrons heavier are left out."], "values": {"plasma_frequency_eV": 3.06, "rms_fermi_velocity_1e5_m_per_s": 4.61, "resistivity_times_mean_free_path_1e-16_ohm_m2": 25.6, "lowest_plasma_frequency_eV": 2.9, "highest_plasma_frequency_eV": 3.27, "resistivity_times_mean_free_path_along_best_axis_1e-16_ohm_m2": 22.6, "resistivity_times_mean_free_path_along_worst_axis_1e-16_ohm_m2": 27.9}, "structure": {"origin_choice": 2, "cell": {"a": 6.508, "b": 9.332, "c": 10.305}, "sites": [["Mg", "16c", 0, 0, 0], ["Ru", "16g", 0.125, 0.125, 0.4882], ["B", "16f", 0.125, 0.4532, 0.125]], "relaxed_in": "r²SCAN", "starting_structure": "a calculated one, made by putting other elements into a structure from the Materials Project or the Crystallography Open Database and relaxing it with the learned potential PET-OMat"}, "ground_state": {"method": "r²SCAN", "program": "dft", "energy_above_hull_meV_per_atom": 23, "magnetic_order": "none"}, "notes_on_the_results": {"notes": ["The plasma frequency is 3.27 eV along b, 3.00 along a and 2.90 along c, with a root mean square of 3.06. On their own k-mesh, these sums have 0.22 states per eV and atom at the Fermi level.", "The resistivity times λ is 22.6 × 10⁻¹⁶ Ω m² along b, 26.9 along a and 27.9 along c, with a harmonic mean of 25.6."]}, "run_times": {"this_property": ["r²SCAN single point with band energies, 5 runs (12 atoms, 288 k-points): from 9 s (bands at 95 k-points) to 19 s (bands at 621 k-points) on 16 vCPUs (AMD EPYC), summing to 70 s.", "BoltzTraP2, band interpolation and Boltzmann transport, 3 runs (12 atoms, 4 bands): from 4 s (240 irreducible k-points) to 5 s (621 irreducible k-points) on 4 vCPUs (AMD EPYC), summing to 14 s.", "Together these used 20 vCPU-minutes."]}}